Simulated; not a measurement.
{"formula": "Co2PdRhO6", "space_group": "R3", "property": "piezoelectric response", "method": {"name": "r²SCAN+U (U = 2.3 eV on Co), from the Berry phases and stresses of strained cells, the Born charges and the vibrations at Γ, at 0 K, with those charges from Berry phases, and with the electronic permittivity in HSE06, in its magnetic order", "program": "dft", "known_error": "In our tests of r²SCAN on three crystals like wurtzite, d₃₃ was 2 to 20% from the measured one, and a soft crystal's coefficients, or those whose electrons' and atoms' parts largely cancel, can be much further off; none of those tests was on a magnet."}, "notes": ["Perturbation theory here doesn't take r²SCAN with spin, so the electronic permittivity, on which k² and g rest in part, is HSE06's. In our tests HSE06's electronic permittivity was 5% below the measured one in MnO, and 7 to 25% below PBEsol+U's in four oxides.", "The coefficients are the independent ones of one domain, in Voigt's notation, with x along a and y in the plane of a and b. e is for a held strain, and d for a free crystal. Both change sign in the inverted crystal.", "The remaining notes are on the crystal's structure and ground state.", "In our tests on oxides, the gap in r²SCAN with a U missed measured ones by 0.5 eV on average, and was about as often too wide as too narrow.", "r²SCAN+U can choose the wrong magnetic order, or give one to a crystal that really has none."], "values": {"largest_longitudinal_e_C_per_m2": 0.51, "largest_longitudinal_d_pC_per_N": 2.4, "largest_shear_d_pC_per_N": 4.2, "size_of_hydrostatic_d_pC_per_N": 0.4, "largest_longitudinal_g_mV_m_per_N": 20.6, "largest_thickness_coupling_k2_percent": 0.6, "largest_shear_thickness_coupling_k2_percent": 1.1, "largest_clamped_film_e31f_C_per_m2": 0.52, "largest_harvesting_figure_GPa": 2.4, "e_C_per_m2": {"e11": -0.31, "e14": -0.11, "e15": -0.27, "e22": -0.09, "e31": -0.26, "e33": 0.11}, "d_pC_per_N": {"d11": -1.7, "d14": -1.3, "d15": -2.2, "d22": -0.3, "d31": -1.0, "d33": 1.5}, "elastic_constants_GPa": {"C11": 357, "C12": 165, "C13": 164, "C33": 287, "C44": 125, "C14": -13.8, "C15": -3.0}}, "structure": {"cell": {"a": 5.053, "c": 13.584}, "sites": [["Co", "3a", 0, 0, 0], ["Co", "3a", 0, 0, 0.4866], ["Pd", "3a", 0, 0, 0.1952], ["Rh", "3a", 0, 0, 0.6893], ["O", "9b", 0.0001, 0.706, 0.0893], ["O", "9b", 0.0128, 0.3653, 0.2632]], "relaxed_in": "r²SCAN+U (U = 2.3 eV on Co)", "starting_structure": "a calculated one from the Alexandria database"}, "ground_state": {"method": "r²SCAN+U", "program": "dft", "energy_above_hull_meV_per_atom": 76, "magnetic_order": "ferromagnetic"}, "notes_on_the_results": {"notes": ["The longitudinal e is largest in size along (x, y, z) = (−0.38, 0.83, 0.40), at −0.51 C/m². Of that, −0.18 comes from the electrons with the atoms held, and −0.33 from the atoms' shifts.", "A plate's most nearly longitudinal thickness vibration has a coupling k² of up to 0.6%, with the plate's normal along (x, y, z) = (−0.42, 0.83, 0.36). Along it, the static permittivity with the cell held is 12.8, and the stiffness against stretching is 368 GPa. A shear thickness vibration's k² is up to 1.1%, with the normal along (x, y, z) = (−0.01, 0.99, 0.17). Its motion is along (x, y, z) = (0.99, 0.04, −0.11), with an e of 0.34 C/m² in size and a stiffness at zero field of 92.0 GPa. The static permittivity along that normal is 12.5.", "In a film that its substrate holds in the plane, the transverse coefficient e₃₁,f, which is the charge on its faces for a stretch in the plane, is up to 0.52 C/m² in size, with the film's normal along (x, y, z) = (0.97, 0.00, 0.26). With that normal, e₃₁,f is +0.52 C/m² for a stretch along (x, y, z) = (0.13, 0.86, −0.49), against +0.22 for one across that. Of the +0.52, +0.08 comes from the electrons with the atoms held, and +0.44 from the atoms' shifts, to which the vibration at 569 cm⁻¹ (93% O, by kinetic energy) gives +0.29. The harvesting figure e₃₁,f²/ε is up to 2.4 GPa, with the normal along (x, y, z) = (−0.47, 0.87, 0.18), where the film's relative permittivity is 12.6.", "In size, the largest longitudinal d is 2.4 pC/N, along (x, y, z) = (−0.42, 0.84, 0.33). The largest voltage coefficient g of a plate with electrodes on its faces, which is d over the free crystal's permittivity, both along its normal, is 20.6 mV m/N, along (x, y, z) = (−0.43, 0.85, 0.30). The largest shear coefficient of any cut is 4.2 pC/N in size, with the field along (x, y, z) = (0.07, 0.99, 0.07), and the shear in a plane that contains the field. The hydrostatic coefficient, which is the polarisation that an equal pressure on all sides gives, is 0.4 pC/N in size. For a field along the polar axis, in whichever sense gives the larger result, the least of the three principal strain coefficients is −1.0 pC/N.", "For comparison, the crystal was relaxed again and calculated wholly in PBEsol, with a U of 3.32 eV on Co. Its volume there is 1.4% smaller. Its gap on the k-mesh is then 0.64 eV. That gives a largest longitudinal e of 0.45 C/m² and d of 2.3 pC/N. That relaxation, and any run in PBEsol with phonons or Berry phases, count in this record's times, but not in its values."]}, "run_times": {"this_property": ["r²SCAN+U finite-difference Γ-point phonons with their ground state (10 atoms, 6×6×6 k-mesh, spin-polarised): 6.2 min on 16 vCPUs (Intel Xeon).", "r²SCAN+U single point with Berry-phase polarisation, 25 runs (10 atoms, spin-polarised): from 16 s to 83 s (both of those: 8×8×8 k-mesh) on 16 vCPUs (Intel Xeon), summing to 20 min.", "r²SCAN+U single point with Berry-phase polarisation (10 atoms, 7×7×7 k-mesh, spin-polarised): 37 s on 4 vCPUs (Intel Xeon).", "HSE06 single point (10 atoms, 98 k-points, spin-polarised): 1.7 min on 16 vCPUs (Intel Xeon).", "HSE06 DFPT permittivity and Born charges with their ground state (10 atoms, 98 k-points, further k-points of its own for the field's response, spin-polarised): 9.9 min on 16 vCPUs (Intel Xeon).", "PBEsol+U single point, 6 runs (10 atoms, spin-polarised): from 7 s (4×4×4 k-mesh, light settings) to 22 s (8×8×8 k-mesh) on 4 vCPUs (Intel Xeon), summing to 75 s.", "PBEsol+U search for the lowest filling of the orbitals, 2 runs (10 atoms, 3×3×3 k-mesh, spin-polarised, light settings): 6 to 33 s each on 4 vCPUs (Intel Xeon).", "PBEsol+U relaxation (10 atoms, 6×6×6 k-mesh, spin-polarised, 7 steps): 10 s on 16 vCPUs (Intel Xeon).", "PBEsol+U single point with band energies (10 atoms, 432 k-points, bands at 250 k-points, spin-polarised): 15 s on 16 vCPUs (Intel Xeon).", "PBEsol+U single point with band energies, 2 runs (10 atoms, 432 k-points, spin-polarised): 27 s (bands at 15 k-points) and 30 s (bands at 60 k-points) on 4 vCPUs (Intel Xeon).", "PBEsol+U DFPT Γ-point phonons, permittivity and Born charges with their ground state (10 atoms, 432 k-points, further k-points of its own for the field's response, spin-polarised): 2.0 min on 16 vCPUs (Intel Xeon).", "PBEsol+U single point with Berry-phase polarisation (10 atoms, 9×9×9 k-mesh, spin-polarised): 44 s on 4 vCPUs (Intel Xeon).", "PBEsol+U single point with Berry-phase polarisation, 4 runs (10 atoms, 9×9×9 k-mesh, spin-polarised): 37 to 48 s each on 16 vCPUs (Intel Xeon), summing to 2.8 min.", "Together these used 12 vCPU-hours."]}}